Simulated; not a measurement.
{"series": "Ions by the loss of CO from M(C2H4)(CO)3, in the gas", "what_changes": "the central atom, M", "about": "These values are gathered from the members' own records, and the series may have further members that aren't given here. A pair of members is compared in the methods that have both. The methods disagree on it if two put it in opposite orders, each by more than any stated margin, and it's otherwise too close to tell if one is within that margin. Signs are counted likewise. A percentage is null where the mean size is within the margin. Agreement between methods doesn't show that they're right.", "quantities": [{"quantity": "the threshold at 0 K of dissociative ionisation, in eV", "methods_and_checks": ["A threshold is the least energy that an electron has to bring for the parts at rest, with no barrier or resonance calculated, and a negative one means that the step gives out energy. Single points in PySCF, in a triple-zeta basis with diffuse functions (quadruple zeta for CCSD(T)), on ωB97X-D3(BJ) structures, with a shared spin–orbit shift and, unless the value is vertical, zero-point energy. A member may never have been made. Each ion has the lowest form that any start reached. Other isomers weren't searched for, and may lie lower. The check that follows covers only the members that are marked as within it. On 16 measured thresholds of dissociative ionisation (of halomethanes, three hydrides and three carbonyls), ωB97M-V is off by a mean of 0.25 eV (2.1%), which passes the limit of 3% that was set beforehand, as do its trends."], "members": [{"member": "e⁻ + Mo(C2H4)(CO)3 → Mo(C2H4)(CO)2⁺ + CO + 2 e⁻", "note": "ωB97M-V is 0.38 eV from CCSD(T) for this value, so the main value is unsure. The quartet of Mo(C2H4)(CO)2⁺ lies too close to its doublet to be sure of its spin.", "ωB97M-V": 8.74, "PBE0-D3(BJ)": 9.26, "r²SCAN-D4": 9.45, "B2GP-PLYP-D3(BJ)": 9.42, "CCSD(T)": 9.12}, {"member": "e⁻ + Fe(C2H4)(CO)3 → Fe(C2H4)(CO)2⁺ + CO + 2 e⁻", "note": "The methods disagree on the spin of Fe(C2H4)(CO)3: the singlet is lower in B2GP-PLYP-D3(BJ), by up to 1.22 eV. The relaxed Fe(C2H4)(CO)3 is taken as the triplet in every method. ωB97M-V lies 0.45 eV outside the other functionals' range for this value, so the main value is unsure. In smaller compounds of transition metals where it did so, CCSD(T) usually lay towards the others. Its own record has more doubts.", "ωB97M-V": 7.39, "PBE0-D3(BJ)": 7.86, "r²SCAN-D4": 8.77, "B2GP-PLYP-D3(BJ)": 7.84}, {"member": "e⁻ + Ru(C2H4)(CO)3 → Ru(C2H4)(CO)2⁺ + CO + 2 e⁻", "note": "ωB97M-V lies 0.48 eV outside the other functionals' range for this value, so the main value is unsure. In smaller compounds of transition metals where it did so, CCSD(T) usually lay towards the others.", "ωB97M-V": 8.42, "PBE0-D3(BJ)": 8.9, "r²SCAN-D4": 9.16, "B2GP-PLYP-D3(BJ)": 9.23}, {"member": "e⁻ + Ni(C2H4)(CO)3 → Ni(C2H4)(CO)2⁺ + CO + 2 e⁻", "note": "ωB97M-V lies 0.40 eV outside the other functionals' range for this value, so the main value is unsure. In smaller compounds of transition metals where it did so, CCSD(T) usually lay towards the others. The double hybrid lies 1.13 eV outside the other functionals' range for this value. Either side may be wrong, as where one determinant describes a species badly.", "ωB97M-V": 7.91, "PBE0-D3(BJ)": 8.31, "r²SCAN-D4": 9.31, "B2GP-PLYP-D3(BJ)": 10.45}, {"member": "e⁻ + Pt(C2H4)(CO)3 → Pt(C2H4)(CO)2⁺ + CO + 2 e⁻", "ωB97M-V": 8.43, "PBE0-D3(BJ)": 8.72, "r²SCAN-D4": 8.92, "B2GP-PLYP-D3(BJ)": 8.84}], "agreement": {"margin": 0.05, "all methods": {"on_each_member's_sign": {"agree": 5, "disagree": 0}, "on_each_pair's_order": {"agree": 6, "disagree": 3, "too_close_to_tell": 1}}, "PBE0-D3(BJ) against ωB97M-V": {"on_each_member's_sign": {"agree": 5, "disagree": 0}, "on_each_pair's_order": {"agree": 9, "disagree": 0, "too_close_to_tell": 1}, "mean_difference": 0.432, "mean_absolute_difference_as_percent_of_the_mean_size": 5.3, "mean_absolute_difference_in_changes_between_members_as_percent_of_their_mean_size": 16.8}, "r²SCAN-D4 against ωB97M-V": {"on_each_member's_sign": {"agree": 5, "disagree": 0}, "on_each_pair's_order": {"agree": 7, "disagree": 2, "too_close_to_tell": 1}, "mean_difference": 0.944, "mean_absolute_difference_as_percent_of_the_mean_size": 11.5, "mean_absolute_difference_in_changes_between_members_as_percent_of_their_mean_size": 77.3}, "B2GP-PLYP-D3(BJ) against ωB97M-V": {"on_each_member's_sign": {"agree": 5, "disagree": 0}, "on_each_pair's_order": {"agree": 6, "disagree": 3, "too_close_to_tell": 1}, "mean_difference": 0.978, "mean_absolute_difference_as_percent_of_the_mean_size": 12.0, "mean_absolute_difference_in_changes_between_members_as_percent_of_their_mean_size": 143.5}}}, {"quantity": "the threshold at 0 K of dissociative attachment, with the electron on what remains, in eV", "methods_and_checks": ["A threshold is the least energy that an electron has to bring for the parts at rest, with no barrier or resonance calculated, and a negative one means that the step gives out energy. Single points in PySCF, in a triple-zeta basis with diffuse functions (quadruple zeta for CCSD(T)), on ωB97X-D3(BJ) structures, with a shared spin–orbit shift and, unless the value is vertical, zero-point energy. A member may never have been made. Each ion has the lowest form that any start reached. Other isomers weren't searched for, and may lie lower. Thresholds of attachment aren't checked against measurements."], "members": [{"member": "e⁻ + Mo(C2H4)(CO)3 → Mo(C2H4)(CO)2⁻ + CO", "ωB97M-V": 0.78, "PBE0-D3(BJ)": 0.98, "r²SCAN-D4": 1.0, "B2GP-PLYP-D3(BJ)": 0.93, "CCSD(T)": 0.73}, {"member": "e⁻ + Fe(C2H4)(CO)3 → Fe(C2H4)(CO)2⁻ + CO", "note": "The methods disagree on the spin of Fe(C2H4)(CO)3: the singlet is lower in B2GP-PLYP-D3(BJ), by up to 1.22 eV. The relaxed Fe(C2H4)(CO)3 is taken as the triplet in every method. In the reference determinant of B2GP-PLYP-D3(BJ), Fe(C2H4)(CO)3 is a mixture of spins (⟨S²⟩ is 2.67, against 2.00 for a pure triplet), which makes B2GP-PLYP-D3(BJ) less sure. Its own record has more doubts.", "ωB97M-V": -0.32, "PBE0-D3(BJ)": -0.29, "r²SCAN-D4": -0.31, "B2GP-PLYP-D3(BJ)": 0.04}, {"member": "e⁻ + Ru(C2H4)(CO)3 → Ru(C2H4)(CO)2⁻ + CO", "ωB97M-V": -0.05, "PBE0-D3(BJ)": 0.14, "r²SCAN-D4": 0.19, "B2GP-PLYP-D3(BJ)": 0.18}, {"member": "e⁻ + Ni(C2H4)(CO)3 → Ni(C2H4)(CO)2⁻ + CO", "note": "The double hybrid lies 0.76 eV outside the other functionals' range for this value. Either side may be wrong, as where one determinant describes a species badly.", "ωB97M-V": 0.38, "PBE0-D3(BJ)": 0.28, "r²SCAN-D4": 0.39, "B2GP-PLYP-D3(BJ)": 1.15}, {"member": "e⁻ + Pt(C2H4)(CO)3 → Pt(C2H4)(CO)2⁻ + CO", "ωB97M-V": -0.17, "PBE0-D3(BJ)": -0.23, "r²SCAN-D4": -0.24, "B2GP-PLYP-D3(BJ)": -0.1}], "agreement": {"margin": 0.05, "all methods": {"on_each_member's_sign": {"agree": 3, "disagree": 0, "too_close_to_tell": 2}, "on_each_pair's_order": {"agree": 8, "disagree": 2}}, "PBE0-D3(BJ) against ωB97M-V": {"on_each_member's_sign": {"agree": 4, "disagree": 0, "too_close_to_tell": 1}, "on_each_pair's_order": {"agree": 10, "disagree": 0}, "mean_difference": 0.052, "mean_absolute_difference_as_percent_of_the_mean_size": 34.1, "mean_absolute_difference_in_changes_between_members_as_percent_of_their_mean_size": 30.9}, "r²SCAN-D4 against ωB97M-V": {"on_each_member's_sign": {"agree": 4, "disagree": 0, "too_close_to_tell": 1}, "on_each_pair's_order": {"agree": 10, "disagree": 0}, "mean_difference": 0.082, "mean_absolute_difference_as_percent_of_the_mean_size": 32.4, "mean_absolute_difference_in_changes_between_members_as_percent_of_their_mean_size": 30.2}, "B2GP-PLYP-D3(BJ) against ωB97M-V": {"on_each_member's_sign": {"agree": 3, "disagree": 0, "too_close_to_tell": 2}, "on_each_pair's_order": {"agree": 8, "disagree": 2}, "mean_difference": 0.316, "mean_absolute_difference_as_percent_of_the_mean_size": 92.9, "mean_absolute_difference_in_changes_between_members_as_percent_of_their_mean_size": 58.5}}}]}